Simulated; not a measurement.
{"formula": "MoP2O7", "space_group": "P2_1/c", "property": "relaxed structure and formation energy", "method": {"name": "r²SCAN+U (U = 2.7 eV on Mo)", "program": "dft", "known_error": "On oxides and halides with a U in our tests, it missed measured formation enthalpies by 0.03 eV per atom and volumes by 1% on average. Its competing phases and elements may have used any of our builds. Put on one zero, their energies agreed within 0.13 meV per atom in nine of ten, but about one magnetic run in fifty ended in another state."}, "notes": ["DFT took every step of the relaxation. No distortion of lower symmetry was looked for, except any that an order of spins or orbitals brings, so the crystal may be unstable against one.", "The hull is built from a list of measured and predicted phases of these elements, in the same method. Most of those were relaxed by a learned potential and then loosely by DFT, which in a few left the potential's cell as it was.", "The energies of the metals with a U, and of O₂, F₂ and Cl₂, each have a shift that is fitted to measured formation enthalpies.", "A label such as P1 counts that element's sites, in the structure's order.", "The formation energy is relative to Mo's fitted energy, black P (measured enthalpies usually start from red P or else from white P, which lies higher) and O₂'s fitted energy.", "The relaxed crystal is itself among the listed phases, one from the Materials Project.", "Its gap is called direct or indirect in the zone of the magnetic cell, which is twice as large as the crystal's primitive cell and folds its bands.", "The gap in r²SCAN+U may be too narrow, but a U on Mo or W can also open a gap in a crystal that is really a metal.", "r²SCAN+U can choose the wrong magnetic order, or give one to a crystal that really has none."], "caution": "Some of these results are doubtful; see the notes after them.", "values": {"formation_energy_eV_per_atom": -2.34, "energy_above_hull_meV_per_atom": 5, "band_gap_eV": 1.63, "gap_is_direct": false, "least_direct_gap_eV": 1.64, "density_g_per_cm3": 3.24, "volume_Å3_per_atom": 13.84, "magnetic_order": "antiferromagnetic", "kind_of_order_is_decided_in_this_method": true, "net_moment_μB_per_formula_unit": 0.0, "dimensions_of_bonding": 3, "is_polar": false, "nearest_neighbours_Å": {"P–O": 1.5, "Mo–O": 1.98}, "neighbours": {"Mo": "6 O at 1.98 to 2.08 Å [MoO₆ octahedron]", "P1 and P2": "4 O at 1.50 to 1.60 Å", "O1, O2, O3, O4, O5 and O7": "1 P at 1.50 to 1.53 Å and 1 Mo at 1.98 to 2.08 Å (P–O–Mo 132 to 168°)", "O6": "2 P at 1.60 Å (131° apart)"}, "lowest_mixture_of_other_formulas": [{"formula": "Mo2O(PO4)(P2O7)", "space_group": "P2_1/c", "share_of_atoms": 0.567, "formation_energy_eV_per_atom": -2.306, "structure_is_from": "the Materials Project"}, {"formula": "MoP3O9", "space_group": "Cc", "share_of_atoms": 0.433, "formation_energy_eV_per_atom": -2.367, "structure_is_from": "the Materials Project"}], "energy_above_that_mixture_meV_per_atom": -7}, "measured": ["Measured on MoP2O7 (Pa-3): volume 12.53 Å³/atom (diffraction)."], "structure": {"cell": {"a": 8.785, "b": 5.242, "c": 13.424, "beta": 116.46}, "sites": [["Mo", "4e", 0.2289, 0.2461, 0.4681], ["P", "4e", 0.1886, 0.7382, 0.6188], ["P", "4e", 0.3352, 0.7405, 0.8605], ["O", "4e", 0.02, 0.7027, 0.1214], ["O", "4e", 0.1992, 0.0346, 0.0878], ["O", "4e", 0.2311, 0.574, 0.0493], ["O", "4e", 0.2313, 0.5539, 0.3817], ["O", "4e", 0.2634, 0.0238, 0.353], ["O", "4e", 0.3314, 0.7085, 0.2422], ["O", "4e", 0.4797, 0.2325, 0.0567]], "relaxed_in": "r²SCAN+U (U = 2.7 eV on Mo)", "before_relaxation": {"source": "a calculated one from the Alexandria database", "space_group": "P2_1/c", "cell": {"a": 8.975, "b": 5.334, "c": 13.597, "beta": 116.08}, "sites": [["Mo", "4e", 0.2308, 0.2465, 0.4712], ["P", "4e", 0.1828, 0.7379, 0.6193], ["P", "4e", 0.3368, 0.7406, 0.8615], ["O", "4e", 0.0164, 0.7151, 0.1234], ["O", "4e", 0.1987, 0.0299, 0.0877], ["O", "4e", 0.2214, 0.5696, 0.0509], ["O", "4e", 0.2391, 0.5541, 0.3861], ["O", "4e", 0.2667, 0.0205, 0.3577], ["O", "4e", 0.3238, 0.7101, 0.2412], ["O", "4e", 0.4788, 0.2348, 0.0626]]}}, "notes_on_the_results": {"notes": ["Through its 6 O, Mo shares corners with 6 P. Through its 4 O, each P shares corners with 3 Mo and 1 P (P–O–P 131°).", "Started from a learned potential's guess instead, DFT ends with 12 of the 40 atoms over 0.15 Å from the places that are given, by up to 0.25 Å for O. That is 52 meV lower for all 40 atoms together, though on another k-mesh.", "The crystal lies 5 meV per atom above another structure of this formula, one from the Materials Project in space group P2_1. That structure has a formation energy of −2.345 eV per atom and 13.8 Å³ per atom, and is listed with 20 atoms in its primitive cell. On its own mesh of k-points, that structure's gap is 1.7 eV in r²SCAN+U (a full calculation may find another magnetic order, and a gap that differs by about 1 eV).", "Another structure of this formula, one from the Materials Project in space group Pa-3, lies 37 meV per atom above the crystal.", "Occupations of the d shells' natural orbitals, out of 1 for each spin, with U = 2.7 eV on Mo: Mo, majority 0.97 × 2, 0.33, 0.30, 0.26 and minority 0.30, 0.29, 0.19, 0.14 × 2.", "The electrons with a U may settle in several states, and this is the lowest that a search found in this cell."]}, "run_times": {"relaxation_and_ground_state": ["The learned potential PET-MAD, first guess at the structure, which DFT may not use (40 atoms): 21 s on 4 vCPUs (Intel Xeon).", "r²SCAN+U single point, 46 runs (spin-polarised): from 17 s (80 atoms, 12 k-points, light settings) to 4.1 min (80 atoms, 40 k-points) on 16 vCPUs, summing to 31 min.", "r²SCAN+U single point, 2 runs (40 atoms, 18 k-points, light settings): 20 to 21 s each on 4 vCPUs (Intel Xeon).", "r²SCAN+U search for the lowest filling of the orbitals, 2 runs (40 atoms, 9 k-points, spin-polarised, light settings): 11 to 22 min each on 4 vCPUs (Intel Xeon).", "r²SCAN+U search for the lowest filling of the orbitals, 2 runs (80 atoms, spin-polarised, light settings): 65 s (6 k-points) and 5.3 min (4 k-points) on 16 vCPUs (Intel Xeon).", "r²SCAN+U relaxation, 3 runs (40 atoms, spin-polarised): from 25 s (18 k-points, 3 steps) to 2.4 min (36 k-points, 14 steps) on 16 vCPUs (Intel Xeon), summing to 3.6 min.", "r²SCAN+U single point with band energies, 2 runs (80 atoms, 40 k-points, spin-polarised): 3.6 min (bands at 15 k-points) and 3.8 min (bands at 53 k-points) on 16 vCPUs (Intel Xeon).", "Together these used 15 vCPU-hours."]}}